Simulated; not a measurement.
{"formula": "BaCu8As4", "space_group": "I4/m", "property": "Bader charges", "method": {"name": "r²SCAN, with Bader's analysis of the density", "program": "our DFT code", "known_error": "In our tests on over 100 crystals, our DFT code's and VASP's mean charges of an element differed by 0.01 e in the median, and by about 0.3 e at most, in perchlorates, where our DFT code's match a calculation with all the electrons."}, "notes": ["Sites are numbered by element in the order of the structure's list, and are given only where an element's atoms differ by 0.05 e or more.", "A Bader charge is not an oxidation state: in a salt it's usually smaller, and in an alloy it also counts how the atoms share the space.", "Our own script averages the atoms' charges, and gives any maximum of the density on a bond between two like atoms of a non-metal or metalloid to those atoms.", "Electrons between the atoms, as in an electride, count as an atom's unless the density has a maximum there."], "structure": {"cell": {"a": 10.443, "c": 3.928}, "sites": [["Ba", "2a", 0, 0, 0], ["Cu", "8h", 0.0159, 0.3746, 0], ["Cu", "8h", 0.2156, 0.6693, 0], ["As", "8h", 0.241, 0.427, 0]], "relaxed_in": "r²SCAN", "starting_structure": "a measured one from the Crystallography Open Database"}, "values": {"mean_charges_e": {"Ba": 1.37, "Cu": 0.18, "As": -0.7}, "charges_of_unlike_sites_e": {"Cu1": 0.15, "Cu2": 0.21}, "mean_basin_volumes_Å3": {"Ba": 26.7, "Cu": 12.6, "As": 21.6}}, "ground_state": {"method": "r²SCAN", "program": "our DFT code", "energy_above_hull_meV_per_atom": 0, "magnetic_order": "none"}, "run_times": {"this_property": ["Our DFT code, r²SCAN single point with Bader charges (13 atoms, 648 k-points): 17 s on 16 vCPUs (AMD EPYC)."]}}